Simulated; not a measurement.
{"formula": "Pb2CrF7", "space_group": "P2_1/c", "property": "surface energy and band edges", "of": {"face": "(0 0 1)", "termination": "F, with F at 0.10 Å and Pb at 0.48 Å beneath it as cut"}, "method": {"name": "r²SCAN+U (U = 1 eV on Cr) on a slab", "program": "dft"}, "notes": ["The cut parts a slightly buckled plane of atoms, and a face that ends in the whole plane can have very different values.", "With a U, the d or f electrons at a face may have several states, and no other was sought.", "The slab is bare and stoichiometric. A learned potential (PET-OMat) chose its cut and starting positions, from which r²SCAN+U relaxed it.", "The values leave out spin–orbit coupling.", "The remaining notes are on the crystal's structure and ground state.", "In our tests on five chlorides and bromides, the gap in r²SCAN with a U was up to 1.5 eV too narrow. We have tested no fluoride, whose gap may be several eV too narrow.", "With spin–orbit coupling a gap in r²SCAN+U is usually too narrow, so it needn't be nearer the real one than the gap without.", "r²SCAN+U can choose the wrong magnetic order, or give one to a crystal that really has none."], "caution": "Some of these results are doubtful; see the notes after them.", "values": {"surface_energy_J_per_m2": null, "ionisation_energy_eV": null, "electron_affinity_eV": null}, "structure": {"cell": {"a": 5.47, "b": 11.262, "c": 9.47, "beta": 91.2}, "sites": [["Pb", "4e", 0.2181, 0.1896, 0.0558], ["Pb", "4e", 0.241, 0.5606, 0.1376], ["Cr", "4e", 0.3008, 0.6329, 0.7055], ["F", "4e", 0.04, 0.7403, 0.7566], ["F", "4e", 0.0862, 0.0022, 0.1964], ["F", "4e", 0.1178, 0.1125, 0.505], ["F", "4e", 0.2103, 0.674, 0.5161], ["F", "4e", 0.4029, 0.5952, 0.8948], ["F", "4e", 0.4421, 0.0352, 0.8565], ["F", "4e", 0.471, 0.2368, 0.288]], "relaxed_in": "r²SCAN+U (U = 1 eV on Cr)", "starting_structure": "a measured one from the Crystallography Open Database", "slab": {"atoms": 80, "thickness_A": 18.9, "surface_cell": {"a": 5.47, "b": 11.26, "gamma": 90.0}}}, "ground_state": {"method": "r²SCAN+U", "program": "dft", "energy_above_hull_meV_per_atom": 0, "magnetic_order": "ferromagnetic", "kind_of_order_is_decided_in_this_method": false}, "notes_on_the_results": {"notes": ["More than 3.5 Å below the face, neighbouring atoms move 0.5 Å against each other as the slab relaxes, so it may no longer be a piece of this crystal. So its figures are unreliable, and none is given as a value.", "The cut breaks 9.7 Pb–F (2.43 to 2.51 Å) bonds per nm², besides 3.2 Pb–F (2.86 Å) contacts, for the two new faces together.", "The remaining notes are on the crystal's structure and ground state.", "The magnetic order is undecided, since the lowest states are too close to rank with confidence.", "The gap depends on the order: in r²SCAN+U and on the same k-points, another state, with opposed spins and no net moment, has a gap that is 0.18 eV wider.", "The ground state's band edges weren't searched for again with spin–orbit coupling, so its gap with that may be too wide."], "on_the_method": {"known_error": "None applies, since it gives no value."}}, "run_times": {"this_property": ["The learned potential PET-OMat, first guess at the structure, which DFT may not use (40 atoms): 11 s on 4 vCPUs (AMD EPYC).", "The learned potential PET-OMat, screening and relaxations of candidate slabs, 4 runs: from 2.8 min (at most 96 atoms, 1 face) to 17 min (at most 200 atoms, 12 faces) on 16 vCPUs (AMD EPYC), summing to 28 min.", "r²SCAN+U relaxation in a fixed cell, 7 runs (spin-polarised, cell with vacuum): from 2.0 min (80 atoms, 6 k-points, 6 steps) to 9.5 min (200 atoms, 4 k-points, 7 steps) on 16 vCPUs (Intel Xeon), summing to 34 min.", "r²SCAN+U single point, 12 runs (spin-polarised): from 19 s (40 atoms, 28 k-points) to 5.0 min (200 atoms, 4 k-points, cell with vacuum) on 16 vCPUs, summing to 21 min.", "r²SCAN+U single point with band energies, 5 runs (spin-polarised): from 18 s (40 atoms, 16 k-points, bands at 1 k-point) to 22 min (200 atoms, 4 k-points, bands at 12 k-points, cell with vacuum) on 16 vCPUs (Intel Xeon), summing to 42 min.", "HSE06 single point, 3 runs (spin-polarised): from 1.8 min (40 atoms, 8 k-points) to 17 min (120 atoms, 2 k-points, cell with vacuum) on 16 vCPUs (Intel Xeon), summing to 28 min.", "Together these used 41 vCPU-hours.", "These runs were for 4 cuts of its faces together."]}}